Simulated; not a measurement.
{"formula": "WCl5", "space_group": "C2/m", "property": "band gap", "method": {"name": "HSE06, without phonons or spin–orbit coupling", "program": "dft", "known_error": "In our one test on a magnet of a 4d or 5d metal HSE06's gap was about 2 eV wider than the measured one, and in 44 magnetic insulators of 3d metals it missed by 0.7 eV on average."}, "notes": ["The least direct gap is taken within one spin.", "Spin–orbit coupling, which is left out, may change this gap.", "An atomic sphere holds only a third to three quarters of a 4d or 5d ion's spin.", "Coordinates of k are in the reciprocal axes of the conventional cell.", "The remaining notes are on the crystal's structure and ground state.", "The magnetic orders were compared without spin–orbit coupling, which is strong on W, and can change which is lowest.", "r²SCAN+U+rVV10 can choose the wrong magnetic order, or give one to a crystal that really has none.", "A U can give moments to a compound with one d electron that really has none, as it does the metal SrVO₃, and VO₂, whose ions really pair."], "caution": "The crystal's structure or ground state is in some doubt; see the notes after the results.", "structure": {"cell": {"a": 17.27, "b": 17.712, "c": 6.023, "beta": 95.94}, "sites": [["W", "4g", 0, 0.1076, 0], ["W", "8j", 0.1666, 0.3924, 0.5641], ["Cl", "4i", 0.078, 0, 0.859], ["Cl", "4i", 0.2573, 0, 0.2434], ["Cl", "4i", 0.4096, 0, 0.628], ["Cl", "8j", 0.078, 0.0949, 0.3245], ["Cl", "8j", 0.0787, 0.1943, 0.8591], ["Cl", "8j", 0.0859, 0.4049, 0.836], ["Cl", "8j", 0.0899, 0.3056, 0.37], ["Cl", "8j", 0.2438, 0.3058, 0.7578], ["Cl", "8j", 0.2475, 0.4052, 0.2927]], "relaxed_in": "r²SCAN+U+rVV10 (U = 3 eV on W)", "starting_structure": "a calculated one from the Materials Project"}, "values": {"band_gap_eV": 1.38, "gap_type": "indirect, but nearly direct", "valence_top_at": "zone-boundary point k = (0, 1, 0)", "conduction_bottom_at": "Γ", "least_direct_gap_eV": 1.41, "least_direct_gap_at": "zone-boundary point k = (0, 1, 0)", "band_gap_with_spin_orbit_eV": null, "sizes_of_the_largest_moments_within_atomic_spheres_μB": {"W": 0.57}}, "ground_state": {"method": "r²SCAN+U+rVV10", "program": "dft", "energy_above_hull_meV_per_atom": 0, "band_gap_eV": 1.28, "band_gap_with_spin_orbit_eV": 1.26, "magnetic_order": "ferromagnetic"}, "notes_on_the_results": {"notes": ["Both edges belong to the majority spin.", "HSE06 with spin–orbit coupling isn't set up here for magnets. The change that the coupling makes in r²SCAN+U+rVV10 would leave a gap of 1.36 eV, but what it does to this partly filled shell there needn't hold in HSE06.", "The remaining notes are on the crystal's structure and ground state.", "A U works against bonds between atoms of Mo or W, and favours moments in their place. In this crystal, atoms of Mo or W have moments, and their polyhedra share edges or faces. Not all such neighbours really bond. But if these do, their moments, their couplings and the gap may be false, and a form with shorter bonds may be more stable.", "The gap in r²SCAN+U+rVV10 may be too narrow, but a U on Mo or W can also open a gap in a crystal that is really a metal."]}, "run_times": {"this_property": ["HSE06 single point with band energies, 2 runs (36 atoms, 8 k-points, bands at 4 k-points, spin-polarised): 1.7 to 1.8 min each on 32 vCPUs (Intel Xeon).", "PBEsol+U single point, 2 runs (36 atoms, 3 k-points, spin-polarised): 11 to 12 s each on 4 vCPUs (Intel Xeon).", "PBEsol+U search for the lowest filling of the orbitals (36 atoms, 3 k-points, spin-polarised, light settings): 4.2 min on 4 vCPUs (Intel Xeon).", "Together these used 2.2 vCPU-hours."]}}